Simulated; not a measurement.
{"formula": "TiW3(PO4)6", "space_group": "P1", "property": "magnetic ground state among collinear orders", "method": {"name": "r²SCAN+U (U = 1.4 eV on Ti and 3 eV on W)", "program": "dft", "known_error": "On oxides and halides with a U in our tests, it told rightly whether a magnet has a net moment or is an antiferromagnet in 158 of 184, missed measured ordered moments by 0.3 μB on average, and gave an order to 10 of 11 that really have none. Its competing phases and elements may have used one too. Put on one zero, their energies agreed within 0.13 meV per atom in nine of ten, but about one magnetic run in fifty ended in another state."}, "notes": ["The moments are spins alone, and a site's is that within a sphere whose radius is about 0.4 of its atom's shortest bond. That holds only a third to three quarters of a 4d or 5d ion's spin.", "A label such as W1 counts that element's sites, in the structure's order.", "The values with spin–orbit coupling rest on a further run, with no atom moved and the spins started along c. All the others leave it out.", "The gap in r²SCAN+U may be too narrow, but a U on Mo or W can also open a gap in a crystal that is really a metal.", "The magnetic orders were compared without spin–orbit coupling, which is strong on W, and can change which is lowest.", "With a U, an order of the d orbitals can distort a crystal far more than it really does."], "caution": "Some of these results are doubtful; see the notes after them.", "structure": {"cell": {"a": 8.54, "b": 8.574, "c": 8.857, "alpha": 118.51, "beta": 90.44, "gamma": 119.69}, "sites": [["Ti", "1a", 0, 0, 0], ["W", "1a", 0.2128, 0.4219, 0.6447], ["W", "1a", 0.5074, 0.0092, 0.5087], ["W", "1a", 0.7188, 0.4277, 0.151], ["P", "1a", 0.1104, 0.4896, 0.3178], ["P", "1a", 0.3202, 0.2093, 0.8232], ["P", "1a", 0.3946, 0.2199, 0.3257], ["P", "1a", 0.6117, 0.933, 0.832], ["P", "1a", 0.8344, 0.9327, 0.328], ["P", "1a", 0.89, 0.5033, 0.8224], ["O", "1a", 0.0148, 0.1061, 0.4963], ["O", "1a", 0.0511, 0.4642, 0.7788], ["O", "1a", 0.0571, 0.2874, 0.1406], ["O", "1a", 0.102, 0.4579, 0.4744], ["O", "1a", 0.1364, 0.0815, 0.8496], ["O", "1a", 0.2381, 0.1082, 0.1578], ["O", "1a", 0.2975, 0.6806, 0.3525], ["O", "1a", 0.3309, 0.3863, 0.8093], ["O", "1a", 0.3398, 0.0552, 0.6567], ["O", "1a", 0.3646, 0.3676, 0.4957], ["O", "1a", 0.3937, 0.054, 0.3478], ["O", "1a", 0.417, 0.7343, 0.7857], ["O", "1a", 0.4916, 0.3317, 0.9926], ["O", "1a", 0.5854, 0.3718, 0.3185], ["O", "1a", 0.6169, 0.9782, 0.6843], ["O", "1a", 0.644, 0.1241, 0.0131], ["O", "1a", 0.675, 0.9641, 0.3637], ["O", "1a", 0.7129, 0.336, 0.6593], ["O", "1a", 0.7647, 0.8946, 0.8492], ["O", "1a", 0.7731, 0.717, 0.2995], ["O", "1a", 0.8615, 0.4917, 0.9874], ["O", "1a", 0.8728, 0.934, 0.1619], ["O", "1a", 0.9472, 0.5214, 0.297], ["O", "1a", 0.9643, 0.7245, 0.8633]], "relaxed_in": "r²SCAN+U (U = 1.4 eV on Ti and 3 eV on W)", "starting_structure": "a calculated one from the Materials Project"}, "values": {"magnetic_order": "antiferromagnetic", "kind_of_order_is_decided_in_this_method": true, "net_moment_μB_per_formula_unit": 0.0, "site_moments_μB": {"W1": [0.44, -0.44], "W2": [0.93, -0.93], "W3": [0.44, -0.44]}, "with_spin_orbit": {"sizes_of_spin_moments_μB": {"W": {"from": 0.42, "to": 0.92}}}, "without_it_on_the_same_k_points": {"sizes_of_spin_moments_μB": {"W": {"from": 0.44, "to": 0.93}}}, "list_of_orders": [{"order": "the ground state's order (spins opposed in none of the W2–W3 pairs at 4.74 Å, none of the W1–W2 pairs at 5.00 Å, all at 5.14 Å, all of the W2–W3 pairs at 5.54 Å and none at 5.62 Å)", "energy_meV_per_magnetic_atom": -1.3}, {"order": "spins opposed in all of the W2–W3 pairs at 4.74 Å, none of the W1–W2 pairs at 5.00 Å, all at 5.14 Å, all of the W2–W3 pairs at 5.54 Å and none at 5.62 Å", "energy_meV_per_magnetic_atom": -1.0}, {"order": "spins opposed in none of the W2–W3 pairs at 4.74 Å, none of the W1–W2 pairs at 5.00 Å, all at 5.14 Å, none of the W2–W3 pairs at 5.54 Å and all at 5.62 Å", "energy_meV_per_magnetic_atom": -0.3}, {"order": "parallel spins", "energy_meV_per_magnetic_atom": 0}]}, "ground_state": {"method": "r²SCAN+U", "program": "dft", "energy_above_hull_meV_per_atom": 5}, "notes_on_the_results": {"notes": ["By their coarse meshes of k-points, the list's energies can be several meV off.", "The crystal's relaxation began in space group R3 with 34 atoms in the primitive cell, and didn't keep that symmetry.", "Spins are parallel out to 5.00 Å, and opposed in all of the W1–W2 pairs at 5.14 Å and in all of the W2–W3 pairs at 5.54 Å. The spins form (0 1 −1) layers 1.6 to 3.5 Å apart, three up and three down.", "This is the lowest state found from 33 collinear starts. The list's distances and energies, per W, are from rougher runs with fewer k-points, on the structure relaxed from parallel spins. With the full k-points, and relaxed only where that promised a gain, this state lies 1.3 meV per W below parallel spins. Relaxing this order promised next to no gain, so its structure is the one to which the parallel start relaxed. The list leaves out further states, from −0.1 up.", "The electrons with a U may settle in several states, and this is the lowest that a search found in this cell. The orbitals with a U have less symmetry than the starting structure, and the atoms were free to follow. A run that starts from free atoms' orbitals, with high parallel spins, ends instead in a metal. Before DFT's relaxation, which may have begun from a structure that a learned potential had relaxed, that lies 11 meV per atom above the lowest state that a search of the orbitals finds."]}}